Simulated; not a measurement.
{"formula": "C6H6AgBF4N4", "space_group": "Pc", "property": "band gap", "method": {"name": "HSE06, without phonons or spin–orbit coupling, but for the values that name the coupling", "program": "dft", "known_error": "In our tests on ten ionic halides to which it gave 4 to 6 eV, HSE06 was 1.1 to 2.6 eV narrower than the measured band gap."}, "notes": ["Coordinates of k are in the reciprocal axes of the conventional cell."], "caution": "The crystal's structure or ground state is in some doubt; see the notes after the results.", "values": {"band_gap_eV": 4.59, "gap_type": "direct", "valence_top_at": "zone-boundary point k = (0.5, 0.5, −1)", "conduction_bottom_at": "zone-boundary point k = (0.5, 0.5, −1)", "least_direct_gap_eV": 4.59, "band_gap_with_spin_orbit_eV": 4.58}, "structure": {"cell": {"a": 5.198, "b": 7.634, "c": 12.745, "beta": 115.1}, "sites": [["Ag", "2a", -0.0011, 0.1255, 0.0008], ["B", "2a", 0.0719, 0.4007, 0.5046], ["C", "2a", 0.3153, 0.0122, 0.3551], ["C", "2a", 0.4019, 0.228, 0.7786], ["C", "2a", 0.4366, 0.0473, 0.7817], ["C", "2a", 0.5592, 0.0549, 0.219], ["C", "2a", 0.5689, 0.2364, 0.2126], ["C", "2a", 0.6958, 0.0055, 0.6515], ["N", "2a", 0.2127, 0.1218, 0.8924], ["N", "2a", 0.2678, 0.2665, 0.8453], ["N", "2a", 0.7051, 0.2746, 0.1467], ["N", "2a", 0.7838, 0.129, 0.1086], ["H", "2a", 0.1964, 0.3832, 0.8606], ["H", "2a", 0.2993, 0.1435, 0.3833], ["H", "2a", 0.4584, 0.3278, 0.7325], ["H", "2a", 0.4936, 0.3379, 0.2511], ["H", "2a", 0.7333, 0.1379, 0.6314], ["H", "2a", 0.7487, 0.3931, 0.1221], ["F", "2a", 0.3646, 0.3943, 0.5348], ["F", "2a", 0.9395, 0.5027, 0.9005], ["F", "2a", 0.9574, 0.2332, 0.489], ["F", "2a", 1.0263, 0.4874, 0.5928]], "relaxed_in": "r²SCAN+rVV10", "starting_structure": "a measured one from the Crystallography Open Database"}, "ground_state": {"method": "r²SCAN+rVV10", "program": "dft", "energy_above_hull_meV_per_atom": 223, "band_gap_eV": 3.65, "magnetic_order": "none"}, "notes_on_the_results": {"notes": ["The conduction bands are as low at the zone-boundary point k = (0.5, 0, −1), to within 0.01 eV.", "The gap with spin–orbit coupling is HSE06's, less the 0.01 eV that the coupling takes from the gap in r²SCAN on this structure.", "The remaining notes are on the crystal's structure and ground state.", "The crystal's relaxation moved far from the starting structure.", "Its volume ends 8% smaller than in the measured structure from which it began. The calculation leaves out thermal and zero-point expansion."]}, "run_times": {"this_property": ["HSE06 single point with band energies (44 atoms, 18 k-points, bands at 6 k-points): 62 s on 16 vCPUs (AMD EPYC).", "r²SCAN single point (44 atoms, 24 k-points): 29 s on 4 vCPUs (AMD EPYC).", "r²SCAN single point (44 atoms, 105 k-points): 24 s on 16 vCPUs (AMD EPYC).", "r²SCAN single point with band energies, 3 runs (44 atoms, 24 k-points): from 16 s (bands at 17 k-points) to 33 s (bands at 77 k-points) on 16 vCPUs (AMD EPYC), summing to 69 s.", "r²SCAN+SOC single point with band energies (44 atoms, 24 k-points, with a search for the band edges over many further k-points): 2.0 min on 16 vCPUs (AMD EPYC).", "Together these used 75 vCPU-minutes.", "Of these, the runs added for a study of the band edges with spin–orbit coupling (methods run: r²SCAN, r²SCAN+SOC) used 59 vCPU-minutes.", "A calculation may also rest on runs that weren't added for it."]}}